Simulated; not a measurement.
{"formula": "Rb2Hg3Cl8", "space_group": "C2/m", "property": "Bader charges", "method": {"name": "r²SCAN+rVV10, with Bader's analysis of the density", "program": "our DFT code", "known_error": "In our tests on over 100 crystals, our DFT code's and VASP's mean charges of an element differed by 0.01 e in the median, and by about 0.3 e at most, in perchlorates, where our DFT code's match a calculation with all the electrons."}, "notes": ["Sites are numbered by element in the order of the structure's list, and are given only where an element's atoms differ by 0.05 e or more.", "A Bader charge is not an oxidation state: in a salt it's usually smaller, and in an alloy it also counts how the atoms share the space.", "Our own script averages the atoms' charges, and gives any maximum of the density on a bond between two like atoms of a non-metal or metalloid to those atoms.", "The values leave out spin–orbit coupling.", "The remaining notes are on the crystal's structure and ground state.", "The gap of a halide in r²SCAN+rVV10 is typically 25 to 35% too narrow, by our tests."], "caution": "The crystal's structure or ground state is in some doubt; see the notes after the results.", "structure": {"cell": {"a": 14.869, "b": 10.241, "c": 5.539, "beta": 106.45}, "sites": [["Rb", "4i", 0.2665, 0, 0.9914], ["Hg", "2a", 0, 0, 0], ["Hg", "4h", 0, 0.304, 0.5], ["Cl", "4i", 0.1157, 0, 0.387], ["Cl", "4i", 0.3934, 0, 0.596], ["Cl", "8j", 0.1069, 0.2357, 0.8928]], "relaxed_in": "r²SCAN+rVV10", "starting_structure": "a calculated one from the Open Quantum Materials Database"}, "values": {"mean_charges_e": {"Rb": 0.88, "Hg": 0.9, "Cl": -0.56}, "charges_of_unlike_sites_e": {"Cl1": -0.51, "Cl2": -0.62, "Cl3": -0.55}, "mean_basin_volumes_Å3": {"Rb": 27.4, "Hg": 23.1, "Cl": 32.0}}, "ground_state": {"method": "r²SCAN+rVV10", "program": "our DFT code", "energy_above_hull_meV_per_atom": 43, "magnetic_order": "none"}, "notes_on_the_results": {"notes": ["The basins leave out 6% of the cell, where the density is under 0.001 electrons per bohr³.", "The remaining notes are on the crystal's structure and ground state.", "The crystal's relaxation moved far from the starting structure."]}, "run_times": {"this_property": ["Our DFT code, r²SCAN+rVV10 single point with Bader charges (13 atoms, 96 k-points): 16 s on 16 vCPUs (Intel Xeon)."]}}